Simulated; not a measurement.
{"formula": "Bi6RuO12", "space_group": "P-1", "property": "shifts of the vibrations at Γ with pressure", "method": {"name": "harmonic modes at Γ, from force constants by displacements in r²SCAN, in cells with 2% less and more volume, with the shape and atoms relaxed, in the same magnetic order", "program": "The DFT code, with our own scripts for the modes and their slopes", "known_error": "In our only test on a metal, Sb, the slope was nearly twice the measured one, while in 14 insulators without moments, half of 62 measured slopes, all under 10 cm⁻¹ per GPa, were met within 0.4."}, "notes": ["A Grüneisen parameter is −d ln ν/d ln V, and a slope is that times the frequency over the bulk modulus, both at zero pressure and 0 K.", "In our tests, two codes' Grüneisen parameters differed by up to 0.15 for lines above 170 cm⁻¹, and mostly by up to 0.4 for those from 90 to 150, and none under 90 was compared. For a line near 90 cm⁻¹ that pressure softens fast, they were −5.9 and −4.4.", "In our tests on 20 non-magnetic metals in r²SCAN, 1.5 times the k-points along each axis changed the highest line's Grüneisen parameter by 3% or less in 18, and by 10 and 14% in the other two.", "The cell's angles change too, so the axes' changes needn't add up to the volume's.", "The k-points can move a metal's low modes far: in our tests a denser mesh raised one by half in one metal, and made a large imaginary one real in another.", "The vibrations are calculated without spin–orbit coupling, which can shift them with such heavy atoms.", "The remaining notes are on the crystal's structure and ground state.", "Without a U, r²SCAN can turn an insulating oxide or halide with moments into a metal.", "The magnetic orders were compared without spin–orbit coupling, which is strong on Ru, and can change which is lowest.", "r²SCAN can give a metal moments that are too large, or that the real one lacks, and can choose the wrong order."], "caution": "Some of these results are doubtful; see the notes after them.", "values": {"highest_mode_slope_cm-1_per_GPa": 1.3, "highest_mode_gruneisen_parameter": 0.16, "least_gruneisen_parameter_of_modes_from_50_cm-1": -0.69, "modes": [{"frequency_cm-1": 68, "symmetry": "Ag", "allowed_in": "Raman", "gruneisen_parameter": 0.9, "slope_cm-1_per_GPa": 0.8, "kinetic_energy_and_motion": "Bi 96%"}, {"frequency_cm-1": 69, "symmetry": "Au", "allowed_in": "infrared", "gruneisen_parameter": 3.1, "slope_cm-1_per_GPa": 2.7, "kinetic_energy_and_motion": "Bi 88%"}, {"frequency_cm-1": 70, "symmetry": "Ag", "allowed_in": "Raman", "gruneisen_parameter": 1.0, "slope_cm-1_per_GPa": 0.8, "kinetic_energy_and_motion": "Bi 95%"}, {"frequency_cm-1": 73, "symmetry": "Ag", "allowed_in": "Raman", "gruneisen_parameter": 1.7, "slope_cm-1_per_GPa": 1.6, "kinetic_energy_and_motion": "Bi 97%"}, {"frequency_cm-1": 74, "symmetry": "Au", "allowed_in": "infrared", "gruneisen_parameter": 2.4, "slope_cm-1_per_GPa": 2.2, "kinetic_energy_and_motion": "Bi 85%"}, {"frequency_cm-1": 79, "symmetry": "Au", "allowed_in": "infrared", "gruneisen_parameter": 1.3, "slope_cm-1_per_GPa": 1.3, "kinetic_energy_and_motion": "Bi 97%"}, {"frequency_cm-1": 85, "symmetry": "Ag", "allowed_in": "Raman", "gruneisen_parameter": 0.9, "slope_cm-1_per_GPa": 0.9, "kinetic_energy_and_motion": "Bi 96%"}, {"frequency_cm-1": 98, "symmetry": "Ag", "allowed_in": "Raman", "gruneisen_parameter": 2.1, "slope_cm-1_per_GPa": 2.5, "kinetic_energy_and_motion": "Bi 97%"}, {"frequency_cm-1": 99, "symmetry": "Ag", "allowed_in": "Raman", "gruneisen_parameter": 1.7, "slope_cm-1_per_GPa": 2.2, "kinetic_energy_and_motion": "Bi 95%"}, {"frequency_cm-1": 109, "symmetry": "Au", "allowed_in": "infrared", "gruneisen_parameter": 2.5, "slope_cm-1_per_GPa": 3.4, "kinetic_energy_and_motion": "O 58%, Ru 23%, Bi 19%"}, {"frequency_cm-1": 116, "symmetry": "Au", "allowed_in": "infrared", "gruneisen_parameter": 1.9, "slope_cm-1_per_GPa": 2.8, "kinetic_energy_and_motion": "Bi 56%, O 38%"}, {"frequency_cm-1": 121, "symmetry": "Au", "allowed_in": "infrared", "gruneisen_parameter": 1.5, "slope_cm-1_per_GPa": 2.3, "kinetic_energy_and_motion": "Bi 47%, O 42%"}, {"frequency_cm-1": 132, "symmetry": "Au", "allowed_in": "infrared", "gruneisen_parameter": 1.3, "slope_cm-1_per_GPa": 2.2, "kinetic_energy_and_motion": "Bi 70%, O 25%"}, {"frequency_cm-1": 135, "symmetry": "Ag", "allowed_in": "Raman", "gruneisen_parameter": 3.1, "slope_cm-1_per_GPa": 5.2, "kinetic_energy_and_motion": "Bi 82%, O 18%"}, {"frequency_cm-1": 136, "symmetry": "Au", "allowed_in": "infrared", "gruneisen_parameter": 1.5, "slope_cm-1_per_GPa": 2.6, "kinetic_energy_and_motion": "Bi 60%, O 27%"}, {"frequency_cm-1": 137, "symmetry": "Ag", "allowed_in": "Raman", "gruneisen_parameter": 0.8, "slope_cm-1_per_GPa": 1.4, "kinetic_energy_and_motion": "Bi 85%, O 15%"}, {"frequency_cm-1": 144, "symmetry": "Ag", "allowed_in": "Raman", "gruneisen_parameter": 2.1, "slope_cm-1_per_GPa": 3.8, "kinetic_energy_and_motion": "Bi 84%, O 16%"}, {"frequency_cm-1": 149, "symmetry": "Au", "allowed_in": "infrared", "gruneisen_parameter": 0.7, "slope_cm-1_per_GPa": 1.3, "kinetic_energy_and_motion": "Bi 73%, O 24%"}, {"frequency_cm-1": 162, "symmetry": "Ag", "allowed_in": "Raman", "gruneisen_parameter": 1.3, "slope_cm-1_per_GPa": 2.8, "kinetic_energy_and_motion": "O 84%, Bi 16%"}, {"frequency_cm-1": 171, "symmetry": "Ag", "allowed_in": "Raman", "gruneisen_parameter": 0.45, "slope_cm-1_per_GPa": 1.0, "kinetic_energy_and_motion": "O 94%"}, {"frequency_cm-1": 200, "symmetry": "Ag", "allowed_in": "Raman", "gruneisen_parameter": 1.56, "slope_cm-1_per_GPa": 3.9, "kinetic_energy_and_motion": "O 93%"}, {"frequency_cm-1": 206, "symmetry": "Au", "allowed_in": "infrared", "gruneisen_parameter": -0.69, "slope_cm-1_per_GPa": -1.8, "kinetic_energy_and_motion": "Ru 45%, O 40%"}, {"frequency_cm-1": 220, "symmetry": "Ag", "allowed_in": "Raman", "gruneisen_parameter": 0.57, "slope_cm-1_per_GPa": 1.6, "kinetic_energy_and_motion": "O 97%"}, {"frequency_cm-1": 220, "symmetry": "Au", "allowed_in": "infrared", "gruneisen_parameter": -0.11, "slope_cm-1_per_GPa": -0.3, "kinetic_energy_and_motion": "O 90%"}, {"frequency_cm-1": 227, "symmetry": "Au", "allowed_in": "infrared", "gruneisen_parameter": -0.11, "slope_cm-1_per_GPa": -0.3, "kinetic_energy_and_motion": "O 90%"}, {"frequency_cm-1": 229, "symmetry": "Ag", "allowed_in": "Raman", "gruneisen_parameter": 0.77, "slope_cm-1_per_GPa": 2.2, "kinetic_energy_and_motion": "O 95%"}, {"frequency_cm-1": 231, "symmetry": "Au", "allowed_in": "infrared", "gruneisen_parameter": 0.45, "slope_cm-1_per_GPa": 1.3, "kinetic_energy_and_motion": "O 95%"}, {"frequency_cm-1": 249, "symmetry": "Ag", "allowed_in": "Raman", "gruneisen_parameter": -0.32, "slope_cm-1_per_GPa": -1.0, "kinetic_energy_and_motion": "O 87%"}, {"frequency_cm-1": 252, "symmetry": "Au", "allowed_in": "infrared", "gruneisen_parameter": 0.21, "slope_cm-1_per_GPa": 0.7, "kinetic_energy_and_motion": "O 90%"}, {"frequency_cm-1": 257, "symmetry": "Au", "allowed_in": "infrared", "gruneisen_parameter": 0.8, "slope_cm-1_per_GPa": 2.6, "kinetic_energy_and_motion": "O 93%"}, {"frequency_cm-1": 269, "symmetry": "Ag", "allowed_in": "Raman", "gruneisen_parameter": 0.42, "slope_cm-1_per_GPa": 1.4, "kinetic_energy_and_motion": "O 91%"}, {"frequency_cm-1": 289, "symmetry": "Au", "allowed_in": "infrared", "gruneisen_parameter": 0.5, "slope_cm-1_per_GPa": 1.8, "kinetic_energy_and_motion": "O 79%, Ru 19%"}, {"frequency_cm-1": 295, "symmetry": "Ag", "allowed_in": "Raman", "gruneisen_parameter": 0.08, "slope_cm-1_per_GPa": 0.3, "kinetic_energy_and_motion": "O 97%"}, {"frequency_cm-1": 301, "symmetry": "Au", "allowed_in": "infrared", "gruneisen_parameter": 0.14, "slope_cm-1_per_GPa": 0.5, "kinetic_energy_and_motion": "O 89%"}, {"frequency_cm-1": 309, "symmetry": "Au", "allowed_in": "infrared", "gruneisen_parameter": 0.38, "slope_cm-1_per_GPa": 1.5, "kinetic_energy_and_motion": "O 90%"}, {"frequency_cm-1": 335, "symmetry": "Ag", "allowed_in": "Raman", "gruneisen_parameter": 0.15, "slope_cm-1_per_GPa": 0.6, "kinetic_energy_and_motion": "O 99%"}, {"frequency_cm-1": 347, "symmetry": "Ag", "allowed_in": "Raman", "gruneisen_parameter": 0.61, "slope_cm-1_per_GPa": 2.7, "kinetic_energy_and_motion": "O 98%"}, {"frequency_cm-1": 354, "symmetry": "Ag", "allowed_in": "Raman", "gruneisen_parameter": 0.51, "slope_cm-1_per_GPa": 2.3, "kinetic_energy_and_motion": "O 99%"}, {"frequency_cm-1": 357, "symmetry": "Au", "allowed_in": "infrared", "gruneisen_parameter": 0.61, "slope_cm-1_per_GPa": 2.8, "kinetic_energy_and_motion": "O 56%, Ru 42%"}, {"frequency_cm-1": 367, "symmetry": "Au", "allowed_in": "infrared", "gruneisen_parameter": 0.42, "slope_cm-1_per_GPa": 2.0, "kinetic_energy_and_motion": "O 54%, Ru 43%"}, {"frequency_cm-1": 371, "symmetry": "Ag", "allowed_in": "Raman", "gruneisen_parameter": 0.17, "slope_cm-1_per_GPa": 0.8, "kinetic_energy_and_motion": "O 100%"}, {"frequency_cm-1": 388, "symmetry": "Au", "allowed_in": "infrared", "gruneisen_parameter": 0.35, "slope_cm-1_per_GPa": 1.7, "kinetic_energy_and_motion": "O 95%"}, {"frequency_cm-1": 464, "symmetry": "Ag", "allowed_in": "Raman", "gruneisen_parameter": 0.55, "slope_cm-1_per_GPa": 3.2, "kinetic_energy_and_motion": "O 99%"}, {"frequency_cm-1": 464, "symmetry": "Au", "allowed_in": "infrared", "gruneisen_parameter": 0.38, "slope_cm-1_per_GPa": 2.2, "kinetic_energy_and_motion": "O 97%"}, {"frequency_cm-1": 469, "symmetry": "Au", "allowed_in": "infrared", "gruneisen_parameter": 0.13, "slope_cm-1_per_GPa": 0.8, "kinetic_energy_and_motion": "O 97%"}, {"frequency_cm-1": 479, "symmetry": "Ag", "allowed_in": "Raman", "gruneisen_parameter": 0.66, "slope_cm-1_per_GPa": 4.0, "kinetic_energy_and_motion": "O 99%"}, {"frequency_cm-1": 482, "symmetry": "Au", "allowed_in": "infrared", "gruneisen_parameter": 0.51, "slope_cm-1_per_GPa": 3.1, "kinetic_energy_and_motion": "O 98%; stretches Ru–O"}, {"frequency_cm-1": 495, "symmetry": "Ag", "allowed_in": "Raman", "gruneisen_parameter": 1.11, "slope_cm-1_per_GPa": 6.9, "kinetic_energy_and_motion": "O 100%; stretches Ru–O"}, {"frequency_cm-1": 507, "symmetry": "Au", "allowed_in": "infrared", "gruneisen_parameter": 0.07, "slope_cm-1_per_GPa": 0.4, "kinetic_energy_and_motion": "O 89%; stretches Ru–O"}, {"frequency_cm-1": 532, "symmetry": "Au", "allowed_in": "infrared", "gruneisen_parameter": -0.04, "slope_cm-1_per_GPa": -0.3, "kinetic_energy_and_motion": "O 94%"}, {"frequency_cm-1": 545, "symmetry": "Au", "allowed_in": "infrared", "gruneisen_parameter": -0.19, "slope_cm-1_per_GPa": -1.3, "kinetic_energy_and_motion": "O 97%"}, {"frequency_cm-1": 562, "symmetry": "Ag", "allowed_in": "Raman", "gruneisen_parameter": -0.14, "slope_cm-1_per_GPa": -1.0, "kinetic_energy_and_motion": "O 99%"}, {"frequency_cm-1": 578, "symmetry": "Ag", "allowed_in": "Raman", "gruneisen_parameter": 0.06, "slope_cm-1_per_GPa": 0.5, "kinetic_energy_and_motion": "O 98%"}, {"frequency_cm-1": 665, "symmetry": "Ag", "allowed_in": "Raman", "gruneisen_parameter": 0.16, "slope_cm-1_per_GPa": 1.3, "kinetic_energy_and_motion": "O 100%; stretches Ru–O"}], "bulk_modulus_GPa": 79, "percent_change_of_axes_for_1_percent_of_volume": {"a": 0.37, "b": 0.4, "c": 0.28}}, "structure": {"cell": {"a": 6.677, "b": 6.685, "c": 6.745, "alpha": 98.67, "beta": 101.7, "gamma": 100.15}, "sites": [["Bi", "2i", 0.1476, 0.5865, 0.2908], ["Bi", "2i", 0.2913, 0.1429, 0.5837], ["Bi", "2i", 0.4176, 0.7075, 0.8531], ["Ru", "1a", 0, 0, 0], ["O", "2i", 0.0144, 0.7153, 0.9351], ["O", "2i", 0.0716, 0.9769, 0.2895], ["O", "2i", 0.1747, 0.4158, 0.5426], ["O", "2i", 0.2948, 0.0684, 0.9898], ["O", "2i", 0.4256, 0.5514, 0.1772], ["O", "2i", 0.4412, 0.8003, 0.5583]], "relaxed_in": "r²SCAN", "starting_structure": "a calculated one from the Alexandria database"}, "ground_state": {"method": "r²SCAN", "program": "dft", "energy_above_hull_meV_per_atom": 25, "magnetic_order": "antiferromagnetic"}, "notes_on_the_results": {"notes": ["If it's really a metal, free electrons largely hide the infrared lines.", "A separate calculation of its harmonic spectrum, by frozen waves, found no imaginary mode at its own wavevectors.", "The remaining notes are on the crystal's structure and ground state.", "The crystal's relaxation began in space group R-3 with 19 atoms in the primitive cell, and didn't keep that symmetry.", "Against the structure on which the magnetic orders were first compared, the lowest one's relaxation strains the crystal by up to 2.0% and shifts atoms by up to 0.12 Å."]}, "run_times": {"this_property": ["r²SCAN relaxation in a fixed cell, 11 runs (38 atoms, 192 k-points, spin-polarised): from 3.6 min (4 steps) to 6.1 min (7 steps) on 16 vCPUs (AMD EPYC), summing to 51 min.", "r²SCAN finite-difference Γ-point phonons with their ground state, 3 runs (38 atoms, 192 k-points, spin-polarised): 13 to 18 h each on 16 vCPUs, summing to 44 h.", "Together these used 719 vCPU-hours."]}}